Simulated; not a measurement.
{"formula": "Cu2CdGeSe4", "space_group": "Pmn2_1", "property": "orbital make-up of the electronic states", "method": {"name": "r²SCAN, with Löwdin's projections of the states", "program": "our DFT code", "known_error": "In our tests on 61 crystals, our DFT code and VASP agreed within 0.05 eV on a centre and 1 point on a share nine times in ten, but another choice of orbitals often changes a share by 10 to 60% of itself, and typically moves a centre by 0.1 eV, or by 0.3 for an early metal's d and 0.7 for a metal's p."}, "notes": ["Our DFT code projects the states on free atoms' orbitals, made orthogonal by Löwdin's method, and our own script averages over energy, so counts and shares are approximate.", "A shell's centre is the mean energy of the middle 80% of its filled states, over all its element's atoms, and its marks are the means around their 10% and 90% points. Its count includes its share of the bonds, so a formally empty shell has one too.", "In our tests against measurement (in arXiv:1505.05245 and arXiv:2007.11150), r²SCAN put the d states of Zn and Cd 1.6 to 3.2 eV too high.", "Energies are from the valence-band top, and states are counted down to −12 eV, or −17 for Cd 4d, Ge 4s, Ge 4p and Se 4p. A shell may have gaps between its marks, so its centre is a mean and needn't be a level. Weight in a distant band can pull a mark far out, and the centre too.", "The shares of the highest filled and the lowest empty state are means over any states that are degenerate with them. Those within 0.3 eV can differ, since a flatter band nearby can outweigh that state.", "These states are calculated without spin–orbit coupling, which would split Se 4p.", "The remaining notes are on the crystal's structure and ground state.", "r²SCAN puts Cu's and Ag's filled d levels too high, so such a compound's gap is typically 0.6 to 1.1 eV too narrow, and can close."], "caution": "Some of these results are doubtful; see the notes after them.", "structure": {"cell": {"a": 8.102, "b": 6.891, "c": 6.62}, "sites": [["Cu", "4b", 0.2486, 0.1723, 0], ["Cd", "2a", 0, 0.3446, 0.4961], ["Ge", "2a", 0, 0.6745, 0.995], ["Se", "2a", 0, 0.3389, 0.8984], ["Se", "2a", 0, 0.7048, 0.3575], ["Se", "4b", 0.2336, 0.8463, 0.8627]], "relaxed_in": "r²SCAN", "starting_structure": "a calculated one from the Open Quantum Materials Database"}, "values": {"filled_shells": {"Cu 3d": {"electrons_per_atom": 9.8, "centre_eV": -1.92, "lower_mark_eV": -3.6, "upper_mark_eV": -0.8}, "Cd 4d": {"electrons_per_atom": 10.0, "centre_eV": -9.04, "lower_mark_eV": -9.3, "upper_mark_eV": -8.8}, "Ge 4s": {"electrons_per_atom": 1.4, "centre_eV": -10.18, "lower_mark_eV": -14.9, "upper_mark_eV": -5.9}, "Ge 4p": {"electrons_per_atom": 2.2, "centre_eV": null, "lower_mark_eV": null, "upper_mark_eV": -2.2}, "Se 4p": {"electrons_per_atom": 4.7, "centre_eV": -3.7, "lower_mark_eV": -6.2, "upper_mark_eV": -1.0}}, "shares_within_0.3_eV_of_the_valence_band_top_percent": {"Se 4p": 51, "Cu 3d": 45, "Ge 4p": 1, "the rest": 3}, "shares_within_0.3_eV_of_the_conduction_band_bottom_percent": {"Se 4p": 31, "Ge 4s": 16, "Cu 3d": 6, "the rest": 47}, "shares_of_the_highest_filled_state_percent": {"Se 4p": 55, "Cu 3d": 43, "the rest": 2}, "shares_of_the_lowest_empty_state_percent": {"Se 4p": 22, "Ge 4s": 16, "Cu 3d": 4, "the rest": 57}}, "ground_state": {"method": "r²SCAN", "program": "our DFT code", "energy_above_hull_meV_per_atom": 6, "magnetic_order": "none"}, "notes_on_the_results": {"notes": ["Part of Ge 4p lies far down, among the s bands, which pull its lower mark down to −13.9 eV, and can pull its centre too, which comes out at −6.29 eV, so neither is given as a value.", "At the conduction-band bottom the band is so light that few k-points lie near it, so the shares within 0.3 eV of it may be off by 10 points.", "The rest of the states lies in shells that aren't named, such as most elements' outer s, or in no orbital, as between the atoms. At the conduction-band bottom it is so large that the named shells are a poor description. Most metals' empty p shells aren't projected on, so their neighbours' counts and shares take in part of that weight."]}, "run_times": {"this_property": ["Our DFT code, r²SCAN single point with density of states (16 atoms, 100 k-points, 504-point k-mesh for the density of states): 74 s on 16 vCPUs (AMD EPYC)."]}}